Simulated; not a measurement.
{"title": "H* + H* → H₂(g), with both atoms from the first of two neighbouring top atoms that aren't dimerised (GeH–H and GeH–H) on H-covered Si(001)-2×1, with its top two layers of Ge", "sort": "recombinative desorption", "process": "epitaxy on Si from the vapour, or its doping, pretreatment or contamination", "equation": "H* + H* → H₂(g)", "surface": "H-covered Si(001)-2×1, with its top two layers of Ge: rows of dimers, of which one in eight is opened into two units like those of the dihydride. Each dangling bond bears H. The site is two neighbouring top atoms that aren't dimerised (Ge and Ge), which each bear H. Each also has an outer H. In this step both atoms leave the first. A later move of H from the second, which would give a monohydride dimer, wasn't sought. In the equation, * marks a group on the surface.", "series": [{"series": "recombinative desorption, as the site changes (reaction: H* + H* → H₂(g); crystal: Si; face: (001)-2×1; cover of the other sites: H; top layers: with its top two layers of Ge)", "what_changes": "the site", "here": "with both atoms from the first of two neighbouring top atoms that aren't dimerised (GeH–H and GeH–H)"}, {"series": "recombinative desorption, as the top layers change (reaction: H* + H* → H₂(g); crystal: Si; face: (001)-2×1; cover of the other sites: H; site: two neighbouring top atoms that aren't dimerised, of which only the first reacts)", "what_changes": "the top layers", "here": "with its top two layers of Ge, with both atoms from the first of two neighbouring top atoms that aren't dimerised (GeH–H and GeH–H)"}, {"series": "recombinative desorption, as the reaction changes (crystal: Si; face: (001)-2×1; cover of the other sites: H; site: two neighbouring top atoms that aren't dimerised, of which only the first reacts; top layers: with its top two layers of Ge)", "what_changes": "the reaction", "here": "H* + H* → H₂(g), with both atoms from the first of two neighbouring top atoms that aren't dimerised (GeH–H and GeH–H)"}], "method": {"slab": "The slab has 7 atomic layers, and was built at the bulk's r²SCAN+rVV10 lattice constants. Its lowest two layers are held, as is the underside's ending of H. The top's reconstruction and cover were chosen, and weren't tested against others. For this record DFT relaxed all but the 64 held atoms of the slab's 162 (Ge₃₂Si₈₀H₅₀), in a periodic cell of 15.37 by 15.37 Å at 90° (2.36 nm²) that is 25 Å high.", "dft": "Plane-wave PAW DFT in our DFT code, with a cutoff of 510 eV (around which the plane waves fade out), the single k-point (0.25, 0.25), Gaussian smearing of 0.02 eV and a dipole correction. Each gas is one molecule in a box, at the same cutoff. Structures were converged on r²SCAN+rVV10's own forces, to 0.03 eV/Å unless a doubt says otherwise, by our optimiser, in which a learned potential only chooses the next point. Each energy is then a single point with a search for lower electronic states, magnetic ones included. The values in HSE06-D3(BJ), rev-vdW-DF2, RPBE and ωB97M-V are such single points on r²SCAN+rVV10's structures, and not those methods' own minima or saddles. RPBE has no dispersion term, so can put a state that dispersion binds, as it does a large adsorbed molecule, far too high.", "search": "Paths were searched with the potential PET-MAD (PET-MAD-S 1.6, learned from r²SCAN without spin), with D3(BJ) added. From 1 choice of reacting atoms it relaxed 104 poses with the bonds half made, tried to climb from 10 of them to saddles, and drove the bonds from 10 other starts, and found 19 paths, repeats included. 3 of the lowest paths were then tried in DFT. The record gives one that runs downhill from the gas if there is one, and otherwise the lowest, preferring those without side reactions. Each saddle has a negative curvature in DFT, and was followed down on both sides. A lower path, or another reaction altogether, may exist.", "clusters": "A value “on a cluster” is the slab's in ωB97M-V, plus the named method's less ωB97M-V's on H12Ge4, which is cut from each structure around the reacting atoms, with H on its 8 cut bonds. A gas is its own cluster. Those runs are our DFT code's, all-electron and scalar-relativistic, with the functionals in x2c-TZVPPall with added diffuse functions, and with no counterpoise correction. CCSD(T) is on restricted Hartree–Fock orbitals, with a frozen core and frozen natural orbitals, in x2c-TZVPPall, and MP2 adds the step to x2c-QZVPPall with diffuse functions, without extrapolating. Whatever the cluster leaves out, such as most of a molecule's binding by dispersion, stays the hybrid's. As a test of the cut, the change from r²SCAN+rVV10 to ωB97M-V in the barrier differs by 0.01 eV between cluster and slab, or 1% of that value.", "zero_point_terms": "They are harmonic, from the vibrations of 5 atoms at and around the reacting bonds, with all the others held. Each is for r²SCAN+rVV10's own states, and needn't suit a method whose value is between others.", "warnings": "The optimiser's points go through the program's interface for dynamics, which can warn of a trajectory's energy whenever the search jumps to an unrelated structure. A real change of electronic state at a given structure shows against its single point, and is then listed as a doubt."}, "known_errors": ["This sort of step missed our check against measurements. Against 6 measured barriers to the desorption of H₂ from Si, Ge and diamond, and of HCl and HBr from Ge, with zero-point terms added and the lowest of our mechanisms for each, r²SCAN+rVV10 was off by 0.33 eV on average (15% of their mean size), and too high in 4. On the same structures the error was 0.34 eV (15%) in HSE06-D3(BJ), 0.43 eV (19%) in rev-vdW-DF2, 0.49 eV (21%) in RPBE. Of 8 differences over 0.3 eV between those cases, r²SCAN+rVV10 had the right sign in 8, and was off by 0.63 eV (39%) on average. Most of the references rest on desorption peaks with an assumed prefactor, and are uncertain by about 15%. The largest misses, on diamond, are each for one mechanism. ", "In 94 random steps of this kind, a second search with two to four times the tries found a path more than 0.1 eV lower, or one with no barrier, in 6, where barriers averaged 1.0 eV. Six slower ones hadn't ended, and neither search can find a mechanism that wasn't among its routes.", "On our structures, mostly of non-metals, VASP's single points repeated 133 of r²SCAN+rVV10's barriers to 0.008 eV on average (1% of their mean size), and 159 reaction energies to 0.012 eV (1%). A finer k-mesh moved such values by under 0.01 eV on average (under 1%), and by 0.17 eV at most.", "Energies are electronic ones, extrapolated to no smearing, with no zero-point, thermal or entropy terms and no spin–orbit coupling. They hold for this slab and coverage, and the slab's size wasn't varied for this case."], "doubts": ["Some of these results are doubtful; see the notes after them."], "reacting_bonds": {"site_and_mechanism": "both atoms leave one Ge atom", "bonds_to_form": ["H145–H161"], "bonds_to_break": ["Ge11–H145", "Ge11–H161"]}, "outcome": "One saddle was found on the path.", "values": [{"quantity": "barrier", "definition": "The energy of the saddle less that of the surface before the step.", "eV": {"r²SCAN+rVV10": 1.67, "CCSD(T) on a cluster": 1.82, "HSE06-D3(BJ)": 1.73, "rev-vdW-DF2": 1.51, "RPBE": 1.57, "ωB97M-V": 1.82}, "agreement": "The slab's 4 methods with dispersion span 0.31 eV, or 19% of r²SCAN+rVV10's value.", "zero_point_term_to_add_eV": {"r²SCAN+rVV10": -0.12}}, {"quantity": "reverse barrier", "definition": "The energy of the saddle less that of the path's end.", "eV": {"r²SCAN+rVV10": 0.6, "CCSD(T) on a cluster": 0.56, "HSE06-D3(BJ)": 0.7, "rev-vdW-DF2": 0.71, "RPBE": 0.72, "ωB97M-V": 0.62}, "agreement": "The slab's 4 methods with dispersion span 0.11 eV, or 18% of r²SCAN+rVV10's value.", "zero_point_term_to_add_eV": {"r²SCAN+rVV10": -0.07}}, {"quantity": "reaction energy", "definition": "The energy of the products apart less that of the surface before the step. It's negative where the step releases energy. The surface after was relaxed from this path's end, and may not be in its lowest form.", "eV": {"r²SCAN+rVV10": 0.85, "CCSD(T) on a cluster": 1.07, "HSE06-D3(BJ)": 0.89, "rev-vdW-DF2": 0.53, "RPBE": 0.36, "ωB97M-V": 1.03}, "agreement": "The slab's 4 methods with dispersion agree on the sign, and span 0.50 eV, or 59% of r²SCAN+rVV10's value. RPBE, without dispersion, has the same sign as r²SCAN+rVV10.", "zero_point_term_to_add_eV": {"r²SCAN+rVV10": -0.13}}, {"quantity": "reaction energy before anything leaves", "definition": "The energy of the path's end less that of the surface before the step.", "eV": {"r²SCAN+rVV10": 1.07, "CCSD(T) on a cluster": 1.26, "HSE06-D3(BJ)": 1.03, "rev-vdW-DF2": 0.79, "RPBE": 0.85, "ωB97M-V": 1.2}, "agreement": "The slab's 4 methods with dispersion agree on the sign, and span 0.41 eV, or 38% of r²SCAN+rVV10's value. RPBE, without dispersion, has the same sign as r²SCAN+rVV10.", "zero_point_term_to_add_eV": {"r²SCAN+rVV10": -0.04}}, {"quantity": "desorption energy of what leaves", "definition": "The energy of the products apart less that of the path's end. It includes the surface's relaxation afterwards, and no barrier to it was searched for.", "eV": {"r²SCAN+rVV10": -0.22, "CCSD(T) on a cluster": -0.19, "HSE06-D3(BJ)": -0.14, "rev-vdW-DF2": -0.26, "RPBE": -0.49, "ωB97M-V": -0.17}, "agreement": "The slab's 4 methods with dispersion agree on the sign, and span 0.12 eV, or 55% of r²SCAN+rVV10's value. RPBE, without dispersion, has the same sign as r²SCAN+rVV10.", "zero_point_term_to_add_eV": {"r²SCAN+rVV10": -0.09}}], "rate_constants": {"about": "log₁₀ of rates in s⁻¹ over one saddle at one site, by harmonic transition-state theory. Each takes its method's energies, and r²SCAN+rVV10's quantum vibrations of the atoms that the zero-point terms cover, with those under 50 cm⁻¹ raised to that. The spread is that of the methods with dispersion. It isn't the whole error, since tunnelling, other paths, anharmonic motion and the other atoms' entropy are left out. None is given where a barrier is too low for the theory, or from a molecule that the method binds by under 3kT. They haven't been checked against measurements, and aren't rates of growth or etching.", "tables": [{"of": "From the surface before the step over the saddle.", "rates": [{"celsius": 400, "log10_per_second": {"r²SCAN+rVV10": 1.7, "CCSD(T) on a cluster": 0.6, "HSE06-D3(BJ)": 1.2, "rev-vdW-DF2": 2.9, "RPBE": 2.5, "ωB97M-V": 0.6}, "spread_in_decades": 2.3}, {"celsius": 600, "log10_per_second": {"r²SCAN+rVV10": 4.5, "CCSD(T) on a cluster": 3.6, "HSE06-D3(BJ)": 4.1, "rev-vdW-DF2": 5.4, "RPBE": 5.1, "ωB97M-V": 3.6}, "spread_in_decades": 1.8}, {"celsius": 800, "log10_per_second": {"r²SCAN+rVV10": 6.2, "CCSD(T) on a cluster": 5.5, "HSE06-D3(BJ)": 5.9, "rev-vdW-DF2": 7.0, "RPBE": 6.7, "ωB97M-V": 5.5}, "spread_in_decades": 1.5}, {"celsius": 1000, "log10_per_second": {"r²SCAN+rVV10": 7.4, "CCSD(T) on a cluster": 6.8, "HSE06-D3(BJ)": 7.2, "rev-vdW-DF2": 8.1, "RPBE": 7.8, "ωB97M-V": 6.8}, "spread_in_decades": 1.3}]}]}, "states": {"about": "All of these are r²SCAN+rVV10's, unless a key names another method. An atom's number is its place in the cell, and a bonded neighbour is any atom within about 1.3 times the sum of the covalent radii, which at a saddle can be a mere contact. Energies count from the surface before the step, with any arriving gas far away. An imaginary wavenumber is from DFT's curvature along a direction that the optimiser's model gave, so its size is a lower limit. Stiff vibrations are the harmonic ones above 1300 cm⁻¹, of the atoms around the reacting bonds alone. Bader's charges are left out where their basins were doubtful, and on a slab with covalent bonds between like atoms, where their signs can mislead. Löwdin's are on another scale, and are too positive by the electrons that their orbitals miss, as their mean shows. A slab's gap and edges are those of the whole thin slab at its k-points, surface states and underside included, so they aren't the material's own. Those points omit Γ, so they can overstate even the slab's gap, and serve only to compare states. Where a molecule has no bound empty level, its LUMO is a state of its box. The dipole is the whole cell's, and is positive where its positive end is on top.", "in_order": [{"state": "the surface before the step", "is": "a minimum", "energy_eV": 0.0, "lengths_Å": {"H145–H161": 2.47, "Ge11–H145": 1.53, "Ge11–H161": 1.53}, "stiff_vibrations_per_cm": [2087, 2113], "bonded_neighbours_Å": {"Ge11": "H161 1.53, H145 1.53, Ge27 2.40, Ge23 2.40", "H145": "Ge11 1.53", "H161": "Ge11 1.53"}, "loewdin_charges_e": {"Ge11": 0.18, "H145": -0.04, "H161": -0.03, "mean of all atoms": 0.04}, "gap_eV": {"r²SCAN+rVV10": 1.88, "HSE06-D3(BJ)": 2.31}, "band_edges_from_the_vacuum_eV": {"r²SCAN+rVV10": {"highest_filled": -5.08, "lowest_empty": -3.2}, "HSE06-D3(BJ)": {"highest_filled": -5.28, "lowest_empty": -2.97}}, "dipole_e_Å": 0.27}, {"state": "the path's start", "is": "a minimum", "energy_eV": 0.0, "lengths_Å": {"H145–H161": 2.47, "Ge11–H145": 1.53, "Ge11–H161": 1.53}}, {"state": "the saddle", "is": "a saddle", "energy_eV": 1.67, "lengths_Å": {"H145–H161": 1.27, "Ge11–H145": 1.71, "Ge11–H161": 1.59}, "angles_deg": {"Ge11–H145–H161": 63, "Ge11–H161–H145": 72}, "imaginary_wavenumber_per_cm": 1102, "stiff_vibrations_per_cm": [1519, 1886], "bonded_neighbours_Å": {"Ge11": "H161 1.59, H145 1.71, Ge23 2.44, Ge27 2.44", "H145": "Ge11 1.71", "H161": "Ge11 1.59"}, "loewdin_charges_e": {"Ge11": -0.04, "H145": 0.07, "H161": 0.07, "mean of all atoms": 0.04}, "gap_eV": {"r²SCAN+rVV10": 1.87, "HSE06-D3(BJ)": 2.3}, "dipole_e_Å": 0.26}, {"state": "the path's end", "is": "a minimum", "energy_eV": 1.07, "lengths_Å": {"H145–H161": 0.76, "Ge11–H145": 2.37, "Ge11–H161": 2.17}, "stiff_vibrations_per_cm": [4040], "bonded_neighbours_Å": {"Ge11": "H162 1.89, Ge27 2.49, Ge23 2.49", "H145": "H161 0.76", "H161": "H145 0.76"}, "loewdin_charges_e": {"Ge11": 0.06, "H145": 0.04, "H161": 0.07, "mean of all atoms": 0.04}, "gap_eV": {"r²SCAN+rVV10": 1.86, "HSE06-D3(BJ)": 2.29}, "dipole_e_Å": 0.28, "other_bonds_since_the_reactants": "Ge11–H162 formed"}, {"state": "the surface after the step", "is": "a minimum", "bonded_neighbours_Å": {"Ge11": "H162 1.82, Ge27 2.47, Ge23 2.47"}, "loewdin_charges_e": {"Ge11": 0.06, "mean of all atoms": 0.04}, "gap_eV": {"r²SCAN+rVV10": 1.56, "HSE06-D3(BJ)": 2.04}, "band_edges_from_the_vacuum_eV": {"r²SCAN+rVV10": {"highest_filled": -5.07, "lowest_empty": -3.51}, "HSE06-D3(BJ)": {"highest_filled": -5.27, "lowest_empty": -3.23}}, "dipole_e_Å": 0.24, "other_bonds_since_the_reactants": "Ge11–H162 formed"}, {"state": "the leaving gas", "is": "a molecule of H₂", "lengths_Å": {"H145–H161": 0.74}, "stiff_vibrations_per_cm": [4428], "bonded_neighbours_Å": {"H145": "H161 0.74", "H161": "H145 0.74"}, "loewdin_charges_e": {"H145": 0.04, "H161": 0.04, "mean of all atoms": 0.04}, "homo_lumo_gap_eV": {"r²SCAN+rVV10": 10.91, "HSE06-D3(BJ)": 11.49}}]}, "structures": {"about": "Positions in Å of the reacting groups and the atoms that hold them, with the vacuum along +z. The slab is periodic in its plane, so two bonded atoms may be printed a cell apart. The minima and saddles are r²SCAN+rVV10's.", "the path's start": "Ge11 7.52 7.69 15.23; Ge23 7.73 5.76 13.81; Ge27 7.73 9.61 13.81; H145 6.12 7.69 15.84; H161 8.53 7.69 16.38; H162 10.71 7.69 16.39", "the saddle": "Ge11 7.84 7.69 15.29; Ge23 7.72 5.75 13.82; Ge27 7.72 9.62 13.82; H145 6.17 7.69 14.96; H161 6.52 7.69 16.17; H162 10.63 7.69 16.36", "the path's end": "Ge11 8.00 7.69 15.56; Ge23 7.77 5.87 13.87; Ge27 7.77 9.50 13.87; H145 5.65 7.69 15.26; H161 5.88 7.69 15.99; H162 9.90 7.69 15.70"}, "notes_on_the_results": {"doubts": ["The products apart lie below the path's end, so the surface or the molecule has rearranged, and the desorption energy is no plain binding energy."]}, "run_times": ["relaxations with the learned potential PET-MAD and D3(BJ) (162 atoms): 20 s on 8 vCPUs (AMD EPYC).", "search for the step's paths with the learned potential PET-MAD and D3(BJ) (162 atoms): 2,881 s on 16 vCPUs (AMD EPYC).", "r²SCAN+rVV10 relaxation in our DFT code, with the learned potential PET-MAD choosing the steps, 2 runs (160 to 162 atoms): 86 to 88 s each on 16 vCPUs (AMD EPYC).", "r²SCAN+rVV10 single point in our DFT code, with a search for lower electronic states, 6 runs (160 to 162 atoms): 134 to 496 s each on 16 vCPUs (AMD EPYC).", "r²SCAN+rVV10 search for saddles and their ends in our DFT code, with the learned potential PET-MAD choosing the steps (162 atoms): 2,539 s on 16 vCPUs (Intel Xeon).", "r²SCAN+rVV10 relaxation of a molecule in our DFT code, with the learned potential PET-MAD choosing the steps (2 atoms): 17 s on 8 vCPUs (AMD EPYC).", "r²SCAN+rVV10 single point of a molecule in our DFT code, with a search for lower electronic states (2 atoms): 20 s on 8 vCPUs (AMD EPYC).", "rev-vdW-DF2 single point of a molecule in our DFT code, with a search for lower electronic states (2 atoms): 13 s on 8 vCPUs (AMD EPYC).", "RPBE single point of a molecule in our DFT code, with a search for lower electronic states (2 atoms): 10 s on 8 vCPUs (AMD EPYC).", "HSE06-D3(BJ) single point of a molecule in our DFT code, with a search for lower electronic states (2 atoms): 13 s on 8 vCPUs (Intel Xeon).", "ωB97M-V single point of a molecule in our DFT code, with a search for lower electronic states (2 atoms): 31 s on 8 vCPUs (AMD EPYC).", "rev-vdW-DF2 single point in our DFT code, with a search for lower electronic states (162 atoms): 91 s on 16 vCPUs (AMD EPYC).", "RPBE single point in our DFT code, with a search for lower electronic states (162 atoms): 96 s on 16 vCPUs (AMD EPYC).", "HSE06-D3(BJ) single point in our DFT code, with a search for lower electronic states (162 atoms): 24 s on one H200.", "ωB97M-V single point in our DFT code, with a search for lower electronic states (162 atoms): 79 s on one H200.", "rev-vdW-DF2 single points on 3 structures in our DFT code, with a search for lower electronic states (162 atoms): 406 s on 16 vCPUs (AMD EPYC).", "RPBE single points on 3 structures in our DFT code, with a search for lower electronic states (162 atoms): 232 s on 16 vCPUs (AMD EPYC).", "HSE06-D3(BJ) single points on 3 structures in our DFT code, with a search for lower electronic states (162 atoms): 68 s on one H200.", "ωB97M-V single points on 3 structures in our DFT code, with a search for lower electronic states (162 atoms): 239 s on one H200.", "r²SCAN+rVV10 force constants by finite differences in our DFT code, 4 runs (160 to 162 atoms): 315 to 656 s each on 16 vCPUs (AMD EPYC).", "r²SCAN+rVV10 force constants by finite differences in our DFT code (2 atoms): 21 s on 8 vCPUs (AMD EPYC).", "single points of a molecule or a capped cluster in HSE06-D3(BJ), ωB97M-V, r²SCAN+rVV10, in a triple-zeta basis, in our DFT code, 5 runs (2 to 16 atoms): 7 to 12 s each on 8 vCPUs (AMD EPYC, Intel Xeon).", "CCSD(T) of a molecule or a capped cluster in a triple-zeta basis, with MP2 in a quadruple-zeta one, in our DFT code, 4 runs (14 to 16 atoms): 48 to 59 s each on 16 vCPUs (AMD EPYC).", "CCSD(T) of a molecule or a capped cluster in a triple-zeta basis, with MP2 in a quadruple-zeta one, in our DFT code (2 atoms): 4 s on 8 vCPUs (AMD EPYC)."]}